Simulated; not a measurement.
{"film": "amorphous In–Ga–Zn oxide (In:Ga:Zn = 1:2:1)", "defect": "two H in an oxygen vacancy", "method": "Plane-wave PAW DFT in VASP 6.6.1, with the potentials In_d, Ga_d_GW, Zn, O and H, at 450 eV, in a periodic amorphous cell of about 72 metal atoms, made self-consistent at the one k-point (¼, ¼, ¼). Each run begins with a rough one in PBEsol, which in a charged cell gives a BRMIX warning, as it starts from neutral atoms. Every run is a single point at a structure that r²SCAN relaxed in our DFT code, in a cell that a learned potential had quenched. A defect's structure is a minimum from a search about one site. It needn't be the lowest there, nor its charge the stable one. The cell has one defect for about 100 O, and a uniform background cancels any charge. Its O are matched to the perfect film's by the least movement, which also names any vacant site, and a distance from the defect is from the nearest of that site and its H. r²SCAN and LAK are meta-GGAs, and HSE06 is a screened hybrid. A shift is a core electron's binding energy, as XPS sees it, less its element's mean in the perfect cell. An initial-state shift has no hole, and is that of the depth of r²SCAN's 1s level, for the metals too. A shift with the hole comes from the cost in total energy of taking an electron from one atom's O 1s, In 3d, Ga 2p or Zn 2p shell and out of the cell, while the valence electrons relax, without spin, and the atoms and the other core electrons are held. That cost less the 1s level's depth is set against its mean over eight O, or two atoms of that metal, drawn at random from the perfect cell, and the difference is added to the initial-state shift. A defect's cell is aligned with the perfect one on the levels of the half of the atoms that lie furthest from the defect. The atoms described are any hydroxyl's O, the nearest metal to any H on metal and, where electrons are trapped, the nearby metal or pair of metals whose spheres gain most s electrons in r²SCAN. Beside an H, those must also match the metals that hold the electrons in our DFT code. If that leaves no O or no metal, the most changed one is added, which is that within 4 Å whose 1s level the defect moves most, up or down. In, Ga and Zn count as bonded to O within 2.65, 2.35 and 2.5 Å, and to H within 2.45, 2.2 and 2.25, and H to O within 1.3.", "film's_making": "The film is modelled by 8 cubic, periodic and stoichiometric cells of 171 atoms, with no surface and no hydrogen of their own. A learned potential cooled each from a melt, at 10 K/ps from 1,900 to 700 K, at no pressure. r²SCAN relaxed the cells to zero pressure, though a cube keeps a shear stress of about 1 GPa, and aged them: it put a vacancy (neutral, and +2) or a proton at each O, or a hydride beside each metal atom, relaxed, undid that and relaxed again, and kept any form that was over 0.04 eV lower with no O–O or metal–metal bond. A wider search can still find lower ones. A sputtered or ALD film isn't made so, and its structure may differ.", "known_errors": "An initial-state shift can have the wrong sign beside a defect: in our first 450 or so defects, r²SCAN's hole added 0.4 to 1.0 eV at a hydroxyl, and took 0.3 to 1.0 eV from a metal with trapped electrons, 0.2 ± 0.1 from a hydride's metal and 0.1 ± 0.2 from an O beside a vacancy. Beside a charged defect that was alone, with no free carriers, the shifts would be roughly 0.2 eV higher for each positive charge and lower for each negative one, which can be 100% of them, and that isn't added. The few drawn atoms leave the zero of the shifts with a hole unsure by about 0.04 eV, or 8% of a shift of 0.5 eV. In five defects' cells, a cutoff of 600 eV or four k-points moved r²SCAN's shifts by at most 0.01 eV, or 2% of their mean size. Between gases, such shifts were within about 5% of those of PySCF with all electrons, though each metal had only two or three gases. No larger cell was tried, and no second code has repeated a film.", "lab_check": "Against hydroxyls' measured O 1s shifts in eight crystalline hydroxides and oxyhydroxides, r²SCAN's were 14% (0.16 eV) off on average, mostly too small, which passes our bar of 25%. LAK's and HSE06's were 12% off. In amorphous InGaZnO₄, ZnGa₂O₄ and ZnAl₂O₄, seven separations of O 1s from a metal's line, less the same in that metal's own oxide, were 92% (0.23 eV) off in r²SCAN, which misses that bar, though the sources themselves scatter by 0.1 to 0.3 eV. The shifts of metal–metal bonds in GaSe and InSe had the right sign and were 33% too small, but are too few for a test. No shift at a vacancy or a hydride was checked.", "series": "XPS shifts: pairs of H in oxygen vacancies in amorphous In–Ga–Zn oxide (In:Ga:Zn = 1:2:1)", "cell": {"name": "cell 7, site 159", "atoms_with_no_defect": "In18 Ga36 Zn18 O99", "side_Å": 12.81, "film's_density_g/cm³": 5.66}, "charge": "+2", "hydrogen_is": "one H on metal and a hydroxyl", "metals_about_the_vacant_site_in_the_perfect_film": "Ga2Zn", "atoms_within_4_Å_of_the_defect_or_described_below,_by_their_numbers_in_this_cell,_xyz_in_Å": "the vacant site: 0.11 -0.04 -0.06; H 170: 0.00 0.00 0.00; H 171: 0.64 -0.72 -4.40; O 162: 0.91 -1.64 -4.63; Ga 45: -1.29 -0.44 -0.78; O 161: 0.81 0.87 -3.57; O 78: -1.56 -0.56 -4.98; Zn 55: 2.05 -1.91 -3.04; Ga 25: 2.46 -1.63 -5.79; Zn 67: -1.18 1.05 -3.97; Zn 56: 0.30 -2.01 1.73; O 83: -0.28 2.54 -0.89; O 106: -0.79 -1.88 -1.87; O 122: -2.68 -0.19 0.49; Ga 30: 1.04 1.78 -1.92; O 141: 2.18 -1.50 -1.19; Ga 33: 0.04 2.61 0.96; In 14: -0.88 -2.27 -6.14; O 132: -0.48 -0.50 2.73; Zn 57: -1.82 -1.77 -3.40; O 148: 3.52 -1.23 -4.29; Ga 40: -2.03 0.34 2.12; O 126: 0.66 -1.39 5.44; O 121: 2.54 1.56 -1.00; O 117: -2.05 0.41 -2.24; Ga 31: 1.67 2.27 -4.55; O 115: -1.10 -2.93 0.60; O 156: -1.49 2.12 1.91; O 125: 1.74 2.19 1.61; O 158: -1.65 -3.42 -4.58; Ga 20: -0.53 -3.49 -1.04; In 15: 3.67 -0.13 -0.78; O 86: 2.61 -3.46 -5.86; O 77: 1.90 -3.12 1.11; O 109: 3.48 -0.74 5.84; O 85: 3.44 2.03 -4.79", "atoms": [{"line": "O 1s of atom 162", "is": "a hydroxyl's O", "neighbours_(and_how_many_O_each_metal_has)": "Ga at 1.93 Å (4 O), Zn at 1.98 Å (4 O), In at 2.43 Å (6 O); H at 0.985 Å", "from_the_defect_Å": 0.99, "in_the_perfect_film": "Ga at 1.81 Å (4 O), Zn at 1.88 Å (4 O), In at 2.14 Å (6 O)", "moved_from_there_Å": 0.23, "initial-state_shift_in_r²SCAN_eV": 1.32, "of_which_the_change_from_the_perfect_film_eV": 2.01, "shift_with_the_hole_eV": {"r²SCAN": 1.85, "LAK": 1.95, "HSE06": 1.88}}, {"line": "Ga 2p of atom 45", "is": "the nearest metal to an H on metal", "neighbours": "O at 1.86, 1.87 and 1.90 Å; H at 1.57 Å; nearest metal Zn at 2.99 Å", "from_the_defect_Å": 1.57, "in_the_perfect_film": "O at 1.84, 1.91, 1.92, 1.97 and 2.14 Å; nearest metal Ga at 2.92 Å", "moved_from_there_Å": 0.37, "initial-state_shift_in_r²SCAN_eV": 0.22, "of_which_the_change_from_the_perfect_film_eV": 0.14, "shift_with_the_hole_eV": {"r²SCAN": 0.18, "LAK": 0.15, "HSE06": 0.16}}], "other_atoms_within_4_Å": {"columns": "the atom (and its neighbours), its distance from the defect in Å, its initial-state shift in r²SCAN, and the change in that from the perfect film, in eV", "rows": ["O 161 (Ga2Zn, was Ga2Zn2) 1.80 0.77 -0.03", "O 78 (InZn3) 2.29 -0.10 0.27", "Zn 55 (4 O) 2.29 0.40 0.44", "Ga 25 (4 O) 2.46 0.30 0.91", "Zn 67 (4 O) 2.57 0.15 0.06", "Zn 56 (4 O, was 6 O) 2.67 0.15 0.14", "O 83 (InGa2) 2.70 0.43 0.44", "O 106 (Ga2Zn, was Ga2Zn2) 2.73 0.09 -0.25", "O 122 (Ga3) 2.73 0.41 0.13", "Ga 30 (4 O) 2.77 0.46 0.46", "O 141 (InGaZn) 2.78 -0.17 0.17", "Ga 33 (4 O) 2.78 0.21 0.13", "In 14 (6 O) 2.79 0.23 0.54", "O 132 (Ga2Zn) 2.82 0.42 0.34", "Zn 57 (5 O) 2.87 -0.11 0.01", "O 148 (InGaZn2, was InGaZn) 2.92 -0.05 0.58", "Ga 40 (4 O) 2.95 -0.05 0.14", "O 126 (InGa2) 3.04 0.85 0.65", "O 121 (InGa2) 3.06 0.01 0.24", "O 117 (Ga2Zn2) 3.07 0.19 0.03", "Ga 31 (4 O) 3.16 0.39 0.20", "O 115 (Ga2Zn, was Ga3Zn) 3.19 0.06 -0.52", "O 156 (Ga2Zn) 3.21 0.31 0.05", "O 125 (Ga2Zn) 3.23 -0.03 0.08", "O 158 (InGaZn) 3.55 -0.21 0.23", "Ga 20 (4 O) 3.64 0.00 -0.30", "In 15 (5 O) 3.64 -0.33 0.09", "O 86 (Ga2Zn) 3.68 0.00 0.43", "O 77 (InGa2Zn) 3.75 0.42 0.20", "O 109 (InGa2) 3.83 -0.01 0.24", "O 85 (Ga2Zn) 3.94 0.16 0.24"]}, "initial-state_shifts_in_r²SCAN_of_the_cell's_97_O_other_than_a_hydroxyl's": {"mean_change_from_the_perfect_film_of_the_19_within_4_Å_eV": 0.18, "greatest_eV": {"here": 0.88, "at_the_same_sites_in_the_perfect_film": 0.83}, "number_over_+0.8_eV": {"here": 4, "at_the_same_sites_in_the_perfect_film": 3}}, "rough_addition_to_the_shifts_beside_the_defect_if_it_were_alone,_with_no_background_or_free_carriers,_as_a_point_charge_in_the_film's_calculated_static_permittivity_eV": 0.43, "mean_seconds_for_one_hole_on_16_vCPUs,_with_the_last_two_starting_from_r²SCAN's_orbitals": {"the start in PBEsol": 256, "r²SCAN": 382, "LAK": 422, "HSE06": 2850}, "run_times": ["r²SCAN ground state, with core levels and field gradients, in VASP, 2 runs (171 to 172 atoms): 532 to 662 s each on 16 vCPUs (AMD EPYC, Intel Xeon).", "single points with a core hole in r²SCAN, then LAK, then HSE06, in VASP, 2 runs (172 atoms): 2,710 to 5,115 s each on 16 vCPUs (AMD EPYC).", "LAK ground state, with core levels and field gradients, in VASP (172 atoms): 1,187 s on 16 vCPUs (Intel Xeon).", "HSE06 ground state, with core levels and field gradients, in VASP (172 atoms): 3,313 s on 16 vCPUs (AMD EPYC)."]}